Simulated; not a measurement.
{"film": "amorphous In–Zn oxide (In:Zn = 1:2)", "defect": "one H in an oxygen vacancy", "method": "Plane-wave PAW DFT in VASP 6.6.1, with the potentials In_d, Ga_d_GW, Zn, O and H, at 450 eV, in a periodic amorphous cell of about 72 metal atoms, made self-consistent at the one k-point (¼, ¼, ¼). Each run begins with a rough one in PBEsol, which in a charged cell gives a BRMIX warning, as it starts from neutral atoms. Every run is a single point at a structure that r²SCAN relaxed in our DFT code, in a cell that a learned potential had quenched. A defect's structure is a minimum from a search about one site. It needn't be the lowest there, nor its charge the stable one. The cell has one defect for about 100 O, and a uniform background cancels any charge. Its O are matched to the perfect film's by the least movement, which also names any vacant site, and a distance from the defect is from the nearest of that site and its H. r²SCAN and LAK are meta-GGAs, and HSE06 is a screened hybrid. A hyperfine coupling, as ESR or ENDOR sees it, is between the cell's one unpaired electron and a nucleus, with the atoms at rest, scalar relativity and no spin–orbit coupling. It has an isotropic (Fermi contact) part and a dipolar one, and its principal values include both. The core's polarisation is included for O, and left out for the metals. The nuclear g-factors are 5.586 for ¹H, −0.758 for ¹⁷O, 1.231 for ¹¹⁵In, 1.344 for ⁶⁹Ga and 0.350 for ⁶⁷Zn, from PySCF's table. An atom's spin is that within its own sphere, so the atoms' spins add up to less than one, and H's small sphere holds only about 37% of a neutral H atom's. The spread is the share of the atoms over which the spin lies, by the participation ratio of their spins' sizes. The pattern's standard deviation is that in field of all the ESR lines together, resolved splittings included, from the couplings of all the cell's In, Ga and H, taken as those isotopes, over all directions, at a g of 2 and in a much greater field. It isn't one line's width, and where one nucleus gives most of it, ESR may see separate lines. In, Ga and Zn count as bonded to O within 2.65, 2.35 and 2.5 Å, and to H within 2.45, 2.2 and 2.25, and H to O within 1.3.", "film's_making": "The film is modelled by 7 cubic, periodic and stoichiometric cells of 156 atoms, with no surface and no hydrogen of their own. A learned potential cooled each from a melt, at 10 K/ps from 1,900 to 700 K, at no pressure. 1 more of this film's cells was dropped for beginning to crystallise. r²SCAN relaxed the cells to zero pressure, though a cube keeps a shear stress of about 1 GPa, and aged them: it put a vacancy (neutral, and +2) or a proton at each O, or a hydride beside each metal atom, relaxed, undid that and relaxed again, and kept any form that was over 0.04 eV lower with no O–O or metal–metal bond. A wider search can still find lower ones. A sputtered or ALD film isn't made so, and its structure may differ.", "known_errors": "Such a form is almost never the stable one, and many sites have none. Of about 2,100, 99% lay over the mean of the two neighbouring charges in HSE06, and a neutral H atom by 1.7 to 3.2 eV. In eight small radicals in r²SCAN, each element's largest principal values were on average within 3% of those of PySCF with all electrons. In another, whose spin lies in a p orbital of O, r²SCAN's isotropic part there was 50% too large, and HSE06's 4%. At a Zn with spin in its d shell, the core's term that is left out can exceed the isotropic coupling. In six defects' cells in r²SCAN, four k-points moved the largest isotropic coupling by at most 3%, though in three the gap closed, so a larger cell, which wasn't tried, might not hold the electron so. LAK's and HSE06's values are at r²SCAN's structure, and would differ at their own. No second code has repeated a film.", "lab_check": "Against the largest principal values at ten nuclei, of interstitial Zn in ZnSe, H in CaF₂, muonium in MgO and the radicals ZnH, GaO and InO, HSE06's median miss was 5%, with eight within 30%, which passes our bars of 15% and three quarters. r²SCAN's was 5%, and LAK's 6%. But the only Ga and In among them, in GaO and InO, were 46 and 68% too small in HSE06, 30 and 44% in r²SCAN, and 10 and 12% in LAK. We found no measured coupling of a vacancy, or in a film.", "series": "Hyperfine couplings: single H atoms in oxygen vacancies in amorphous In–Zn oxide (In:Zn = 1:2)", "cell": {"name": "cell 6, site 130", "atoms_with_no_defect": "In24 Zn48 O84", "side_Å": 12.61, "film's_density_g/cm³": 6.17}, "charge": "0", "hydrogen_is": "H on metal", "metals_about_the_vacant_site_in_the_perfect_film": "Zn3", "atoms_within_4_Å_of_the_defect_or_described_below,_by_their_numbers_in_this_cell,_xyz_in_Å": "the vacant site: -0.42 0.09 -0.26; H 155: 0.00 0.00 0.00; Zn 49: -0.78 -0.51 1.33; Zn 63: 0.05 1.64 0.00; O 148: -1.61 2.13 -1.05; O 94: -0.56 -2.42 0.76; O 112: 1.33 1.99 -1.46; Zn 33: -0.39 -2.58 -1.17; O 121: 0.22 -0.18 2.97; Zn 36: -1.63 -0.34 -3.03; O 79: -3.01 -0.70 -1.82; O 122: -2.66 -0.75 1.79; O 127: -0.22 2.72 1.66; In 8: 0.58 1.13 -3.14; O 91: 2.56 1.82 0.96; O 146: 1.58 -2.47 -1.59; Zn 26: 1.16 -2.74 1.75; Zn 41: 2.38 0.58 2.45; O 80: 2.62 -1.44 1.86; O 120: -0.69 -2.09 -3.07; In 22: -3.92 -0.85 0.03; Zn 38: 2.99 -1.12 -2.11; Zn 68: -1.04 3.88 -1.10; Zn 40: -3.53 2.32 -1.30; In 9: -2.22 -3.07 -4.14; In 17: -4.62 -1.19 -3.12; O 90: -0.08 2.68 -4.36; O 151: 1.87 -0.47 -3.70", "about_this_form": ["A wider search in r²SCAN has since found a lower form at this site and charge."], "electrons": "one more than O²⁻, OH⁻, H⁻ and H₂ need", "spin's_spread": {"r²SCAN": 0.054, "LAK": 0.05, "HSE06": 0.046}, "atom_with_the_most_spin_in_its_sphere": {"r²SCAN": "In 8", "LAK": "In 8", "HSE06": "In 8"}, "nuclei,_which_are_any_H_and_the_atoms_with_the_most_spin_or_contact_density": [{"nucleus": "¹H of atom 155", "neighbours_(and_how_many_O_each_metal_has)": "Zn at 1.62 Å (3 O), Zn at 1.64 Å (3 O); nearest O at 2.60 and 2.81 Å", "spin_in_s,_p_and_d": {"r²SCAN": "0.002 0.000 0.000", "LAK": "0.002 0.000 0.000", "HSE06": "0.002 0.000 0.000"}, "isotropic_coupling_MHz": {"r²SCAN": 9.3, "LAK": 8.8, "HSE06": 7.3}, "principal_values_MHz": {"r²SCAN": [7.7, 8.0, 12.1], "LAK": [7.3, 7.5, 11.7], "HSE06": [5.6, 5.8, 10.5]}}, {"nucleus": "¹¹⁵In of atom 8", "neighbours": "O at 2.03, 2.08 and 2.13 Å; nearest metal Zn at 2.66 Å", "from_the_defect_Å": 3.22, "in_the_perfect_film": "O at 2.10, 2.10, 2.19, 2.19, 2.23 and 2.51 Å; nearest metal Zn at 2.92 Å", "moved_from_there_Å": 1.81, "spin_in_s,_p_and_d": {"r²SCAN": "0.058 0.080 0.014", "LAK": "0.062 0.092 0.011", "HSE06": "0.077 0.086 0.015"}, "isotropic_coupling_MHz": {"r²SCAN": 1756, "LAK": 1801, "HSE06": 2078}, "principal_values_MHz": {"r²SCAN": [1662, 1666, 1940], "LAK": [1700, 1701, 2001], "HSE06": [1973, 1975, 2285]}}, {"nucleus": "⁶⁷Zn of atom 36", "neighbours": "O at 1.87, 1.99 and 2.04 Å; nearest metal In at 2.66 Å", "from_the_defect_Å": 3.06, "in_the_perfect_film": "O at 1.87, 1.97, 1.99 and 2.13 Å; nearest metal Zn at 3.01 Å", "moved_from_there_Å": 0.43, "spin_in_s,_p_and_d": {"r²SCAN": "0.069 0.068 0.004", "LAK": "0.075 0.075 -0.001", "HSE06": "0.073 0.071 0.004"}, "isotropic_coupling_MHz": {"r²SCAN": 309, "LAK": 323, "HSE06": 318}, "principal_values_MHz": {"r²SCAN": [296, 299, 333], "LAK": [309, 311, 348], "HSE06": [305, 307, 343]}}, {"nucleus": "¹⁷O of atom 90", "neighbours_(and_how_many_O_each_metal_has)": "Zn at 1.95 Å (4 O), Zn at 1.96 Å (4 O), Zn at 2.06 Å (5 O), In at 2.08 Å (3 O)", "from_the_defect_Å": 4.86, "in_the_perfect_film": "Zn at 1.94 Å (4 O), Zn at 1.99 Å (4 O), Zn at 2.09 Å (4 O), In at 2.10 Å (6 O)", "moved_from_there_Å": 0.33, "spin_in_s,_p_and_d": {"r²SCAN": "0.004 0.069 0.000", "LAK": "0.004 0.070 0.000", "HSE06": "0.005 0.069 0.000"}, "isotropic_coupling_MHz": {"r²SCAN": -33.9, "LAK": -36.9, "HSE06": -37.8}, "principal_values_MHz": {"r²SCAN": [-20.2, -20.5, -60.9], "LAK": [-24.0, -24.3, -62.5], "HSE06": [-23.8, -24.0, -65.5]}}, {"nucleus": "¹⁷O of atom 151", "neighbours_(and_how_many_O_each_metal_has)": "Zn at 2.00 Å (4 O), Zn at 2.00 Å (4 O), Zn at 2.05 Å (4 O), In at 2.13 Å (3 O)", "from_the_defect_Å": 4.17, "in_the_perfect_film": "Zn at 1.99 Å (4 O), Zn at 2.00 Å (4 O), Zn at 2.02 Å (4 O), In at 2.23 Å (6 O)", "moved_from_there_Å": 0.26, "spin_in_s,_p_and_d": {"r²SCAN": "0.004 0.067 0.000", "LAK": "0.004 0.067 0.000", "HSE06": "0.005 0.067 0.000"}, "isotropic_coupling_MHz": {"r²SCAN": -34.8, "LAK": -36.7, "HSE06": -37.4}, "principal_values_MHz": {"r²SCAN": [-21.7, -21.9, -60.8], "LAK": [-24.2, -24.7, -61.1], "HSE06": [-24.0, -24.2, -63.9]}}, {"nucleus": "¹¹⁵In of atom 9", "neighbours": "O at 2.10, 2.11, 2.11, 2.12 and 2.20 Å; nearest metal Zn at 3.00 Å", "from_the_defect_Å": 5.31, "in_the_perfect_film": "O at 2.08, 2.09, 2.10, 2.14 and 2.28 Å; nearest metal Zn at 3.05 Å", "moved_from_there_Å": 1.23, "spin_in_s,_p_and_d": {"r²SCAN": "0.001 0.000 0.000", "LAK": "0.001 0.000 0.000", "HSE06": "0.002 0.000 0.000"}, "isotropic_coupling_MHz": {"r²SCAN": 44.2, "LAK": 32.7, "HSE06": 42.6}, "principal_values_MHz": {"r²SCAN": [43.2, 43.7, 45.6], "LAK": [31.7, 32.4, 34.0], "HSE06": [41.5, 42.0, 44.2]}}, {"nucleus": "¹¹⁵In of atom 17", "neighbours": "O at 2.13, 2.13, 2.17, 2.20, 2.25 and 2.35 Å; nearest metal Zn at 3.11 Å", "from_the_defect_Å": 5.24, "in_the_perfect_film": "O at 2.11, 2.17, 2.18, 2.20, 2.21 and 2.29 Å; nearest metal Zn at 3.11 Å", "moved_from_there_Å": 0.13, "spin_in_s,_p_and_d": {"r²SCAN": "0.001 0.000 0.000", "LAK": "0.001 0.000 0.000", "HSE06": "0.001 0.000 0.000"}, "isotropic_coupling_MHz": {"r²SCAN": 27.4, "LAK": 21.1, "HSE06": 24.2}, "principal_values_MHz": {"r²SCAN": [26.6, 26.7, 28.8], "LAK": [20.4, 20.4, 22.4], "HSE06": [23.5, 23.5, 25.6]}}], "ESR_pattern's_standard_deviation_mT": {"whole": {"r²SCAN": 180.8, "LAK": 185.4, "HSE06": 213.8}, "without_the_nucleus_that_adds_most": {"r²SCAN": 5.7, "LAK": 4.4, "HSE06": 5.3}}, "run_times": ["r²SCAN single point with spin, and hyperfine couplings, in VASP (156 atoms): 1,952 s on 16 vCPUs (Intel Xeon).", "LAK single point with spin, and hyperfine couplings, in VASP (156 atoms): 2,308 s on 16 vCPUs (Intel Xeon).", "HSE06 single point with spin, and hyperfine couplings, in VASP (156 atoms): 2,223 s on 32 vCPUs (AMD EPYC)."]}